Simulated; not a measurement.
{"formula": "CdBeS2", "space_group": "I-42d", "property": "point defect", "of": {"defect": "N on S's site"}, "method": {"name": "HSE06 supercell at one k-point, with the atoms held where r²SCAN left them after a search in PBEsol, and corrected for its size", "program": "VASP 6.6.1, with our DFT code for the band gap and the permittivities, and pydefect 0.10.1 for the correction", "known_error": "Only two deep acceptors' levels were checked, which were 0.06 and 0.13 eV deeper than measured; it binds localised holes less deeply than our study in r²SCAN, by up to 2 eV in the widest gaps."}, "notes": ["Charges from +3 to −1 were calculated, in a supercell of 48 atoms whose images lie 10.0 Å apart. There, at one mean-value k-point, away from Γ, VASP relaxed 18 defect structures with PBEsol, and then, with r²SCAN, the best at each charge that the defect held. A relaxation stops, often at its first step in the second functional, once it is predicted to gain under 4 meV more in the first or 8 meV in the second, and that gain is counted. One that runs out of steps may have up to 50 meV left. The size correction (after Kumagai and Oba) uses a static permittivity of 8.9 to 9.0 by axis.", "VASP then ran HSE06 on six of the defect's structures and on the perfect cell, with the atoms held. Those are the states that were stable in r²SCAN or might become so, and the hybrid hasn't tested any other charge. The valence-band top is the perfect cell's highest level, moved by r²SCAN's step from its k-point to the true top, and the gap of 3.5 eV is HSE06's by our DFT code.", "Only the nearest neighbours are listed, so longer bonds may be left out.", "The remaining notes are on the crystal's structure and ground state.", "The gap in r²SCAN is typically 20 to 30% too narrow, by our tests."], "caution": "Some of these results are doubtful; see the notes after them.", "structure": {"cell": {"a": 5.47, "c": 10.183}, "sites": [["Cd", "4a", 0, 0, 0], ["Be", "4b", 0, 0, 0.5], ["S", "8d", 0.3137, 0.25, 0.125]], "relaxed_in": "r²SCAN", "starting_structure": "a calculated one from the Alexandria database"}, "values": {"host_band_gap_eV": 3.52, "stable_charges": [2, 1, -1], "transition_levels": [{"charges": "+2/+1", "above_valence_band_eV": 0.33, "below_conduction_band_eV": 3.2}, {"charges": "+1/-1", "above_valence_band_eV": 0.7, "below_conduction_band_eV": 2.82}]}, "ground_state": {"method": "r²SCAN", "program": "our DFT code", "energy_above_hull_meV_per_atom": 36, "magnetic_order": "none"}, "notes_on_the_results": {"notes": ["As the Fermi level rises through the gap, the defect's charge goes from +2 to +1, then −1. (+2/+1) lies 0.33 eV above the valence-band top and 3.20 eV below the conduction-band bottom. (+1/−1) lies 0.70 eV above the valence-band top and 2.82 eV below the conduction-band bottom. It takes more than one electron at once (negative U), and there the charge 0 lies 0.13 eV higher.", "Counting from the valence-band top, the study from r²SCAN's energies, in the same gap, has (+2/+1) at 0.34 eV; (+1/0) at 0.49 eV; (0/−1) at 0.68 eV. That study's energy at a charge of 0 isn't plain r²SCAN's, whose self-interaction tends to spread a carrier. The trapped hole's energy is taken from its orbital, as calculated in the same structure without that carrier.", "At a charge of −1, it has 2 Be at 1.64 Å and 2 Cd at 2.23 Å, where S had 2 Be at 2.13 Å and 2 Cd at 2.54 Å. At a charge of +1, it has 2 Be at 1.69 to 1.73 Å, 1 S at 1.82 Å and 1 Cd at 2.33 Å, where S had 2 Be at 2.13 Å and 2 Cd at 2.54 Å (of which 1 Cd is now 3.87 Å away), and lies 0.9 Å off the site, and one S atom has moved 0.8 Å towards the defect's site. At a charge of +2, with one unpaired electron and 68% of the atoms' spin on one N, it has 1 Be at 1.61 Å, 1 S at 1.65 Å and 1 Cd at 2.41 Å, where S had 2 Be at 2.13 Å and 2 Cd at 2.54 Å (of which 1 Cd is now 4.44 Å away and 1 Be is now 3.79 Å away), and lies 1.7 Å off the site.", "With self-interaction taken out, the study in r²SCAN traps a hole 0.68 eV from the valence-band top, at a charge of 0. Methods can differ by half an eV or more on such a carrier, even on one structure.", "HSE06 often makes so wide a gap too narrow, by a few tenths of an eV or, in the widest, by over 2 eV, so levels may lie further from one edge or both than is given, and one just inside the true gap may be missed."]}, "run_times": {"this_property": ["Our DFT code, r²SCAN single point (8 atoms, 75 k-points): 7 s on 4 vCPUs (Intel Xeon).", "Our DFT code, HSE06 single point (8 atoms, 75 k-points): 28 s on 16 vCPUs (Intel Xeon).", "Our DFT code, r²SCAN single point with band energies (8 atoms, 147 k-points, bands at 4 k-points): 8 s on 4 vCPUs (Intel Xeon).", "Our DFT code, r²SCAN DFPT Γ-point phonons, permittivity and Born charges with their ground state (8 atoms, 5×5×5 k-mesh, further k-points of its own for the field's response): 19 s on 16 vCPUs (AMD EPYC).", "pydefect, finite-size charge corrections, 32 runs: 2 to 5 s each on 4 vCPUs, summing to 79 s.", "Its runs, timed or not, include those on the perfect crystal, and the semilocal search for the defect's structures."]}}